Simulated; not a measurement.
{"formula": "Na2BePH", "space_group": "P2_1/m", "property": "band gap", "method": {"name": "HSE06, without phonons or spin–orbit coupling, but for the values that name the coupling", "program": "dft", "known_error": "In our tests on 150 semiconductors to which it gave 1 to 4 eV, HSE06 missed the measured gap by 0.3 eV on average, and was up to about 1 eV too narrow in ionic ones."}, "notes": ["HSE06's band edges were sought on its k-mesh, at points where the ground state's bands lie at or near their edges, and where its own levels pointed to a narrower gap. So a place that symmetry doesn't fix is usually taken from those bands, and is only rough.", "Coordinates of k are in the reciprocal axes of the conventional cell."], "structure": {"cell": {"a": 5.847, "b": 3.672, "c": 8.123, "beta": 109.74}, "sites": [["Na", "2e", 0.1817, 0.25, 0.4077], ["Na", "2e", 0.2246, 0.25, 0.9515], ["Be", "2e", 0.5483, 0.25, 0.7575], ["P", "2e", 0.6374, 0.25, 0.2861], ["H", "2e", 0.8142, 0.25, 0.8342]], "relaxed_in": "r²SCAN", "starting_structure": "a calculated one from the Alexandria database"}, "values": {"band_gap_eV": 2.51, "gap_type": "indirect", "valence_top_at": "near k = (0, 0.33, 0)", "conduction_bottom_at": "zone-boundary point k = (0, 0.5, 0.5)", "least_direct_gap_eV": 2.66, "least_direct_gap_at": "near k = (0, 0.49, 0.49)", "band_gap_with_spin_orbit_eV": 2.51}, "ground_state": {"method": "r²SCAN", "program": "dft", "energy_above_hull_meV_per_atom": 32, "band_gap_eV": 2.14, "magnetic_order": "none"}, "notes_on_the_results": {"notes": ["Spin–orbit coupling doesn't change the gap in r²SCAN on this structure, and so is taken not to change HSE06's."]}, "run_times": {"this_property": ["HSE06 single point with band energies (10 atoms, 60 k-points, bands at 8 k-points): 6 s on 16 vCPUs (AMD EPYC).", "r²SCAN+SOC single point with band energies (10 atoms, 60 k-points, with a search for the band edges over many further k-points): 10 s on 16 vCPUs (Intel Xeon).", "Together these used 4.3 vCPU-minutes.", "Of these, the runs added for a study of the band edges with spin–orbit coupling (methods run: r²SCAN+SOC) used 2.7 vCPU-minutes.", "A calculation may also rest on runs that weren't added for it."]}}